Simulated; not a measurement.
{"formula": "Ta7Se12", "space_group": "C2/m", "property": "electric field gradients and quadrupole couplings", "method": {"name": "r²SCAN+rVV10", "program": "dft", "known_error": "In our tests on 74 crystals, none a known magnet or with a U, 83 quadrupole couplings lay typically 10% from the measured ones, but small ones can be far off, and in four salts with nearly degenerate d orbitals Fe's Mössbauer splittings were mostly 1.6 to 3 times too large."}, "notes": ["The gradients are for atoms at rest. Vzz is the tensor's principal value of largest size. A coupling is the size of eQVzz/h, for the isotope's tabulated quadrupole moment Q (Stone, IAEA, INDC(NDS)-0833, 2021). A site's number counts its element's sites in the structure's order.", "Spin–orbit coupling is left out, which can move the gradients at and beside Ta. In our tests it moved some heavy elements' by next to nothing, and Bi's in Bi₂Se₃ by over half.", "The gradients are those of the magnetic state, whose order, uneven filling of the orbitals or slight distortion can give a site a gradient or an asymmetry that the structure's symmetry forbids. Where it makes a site's atoms differ, the largest is given. An NQR line leaves out the hyperfine field of that order, which would split it.", "The remaining notes are on the crystal's structure and ground state.", "The magnetic orders were compared without spin–orbit coupling, which is strong on Ta, and can change which is lowest.", "r²SCAN+rVV10 can give a metal moments that are too large, or that the real one lacks, and can choose the wrong order."], "caution": "Some of these results are doubtful; see the notes after them.", "values": {"sites": {"Ta1": {"Vzz_1e21_V_per_m2": -12.9, "asymmetry": 0.01, "Vzz_axis": "at 52° to its shortest bond (to Se)", "isotope": "181Ta", "quadrupole_coupling_size_MHz": 987, "highest_NQR_line_MHz": 212}, "Ta2": {"Vzz_1e21_V_per_m2": -13.0, "asymmetry": 0.01, "Vzz_axis": "at 50° to its shortest bond (to Se)", "isotope": "181Ta", "quadrupole_coupling_size_MHz": 998, "highest_NQR_line_MHz": 214}, "Ta3": {"Vzz_1e21_V_per_m2": -9.3, "asymmetry": 0.0, "Vzz_axis": "at 50° to its shortest bond (to Se)", "isotope": "181Ta", "quadrupole_coupling_size_MHz": 713, "highest_NQR_line_MHz": 153}, "Se1": {"Vzz_1e21_V_per_m2": -5.45, "asymmetry": 0.25}, "Se2": {"Vzz_1e21_V_per_m2": 3.17, "asymmetry": 0.91}, "Se3": {"Vzz_1e21_V_per_m2": 3.17, "asymmetry": 0.88}, "Se4": {"Vzz_1e21_V_per_m2": -5.63, "asymmetry": 0.24}}}, "structure": {"cell": {"a": 5.961, "b": 10.325, "c": 13.169, "beta": 98.68}, "sites": [["Ta", "2a", 0, 0, 0], ["Ta", "4i", 0.0838, 0, 0.251], ["Ta", "8j", 0.0839, 0.3334, 0.2516], ["Se", "4i", 0.2065, 0, 0.6214], ["Se", "4i", 0.2979, 0, 0.8788], ["Se", "8j", 0.2096, 0.1692, 0.1213], ["Se", "8j", 0.2073, 0.3335, 0.6214]], "relaxed_in": "r²SCAN+rVV10", "starting_structure": "a guess, made by putting other elements into another crystal's structure, and relaxing or resizing it with learned potentials"}, "ground_state": {"method": "r²SCAN+rVV10", "program": "dft", "energy_above_hull_meV_per_atom": 0, "magnetic_order": "ferromagnetic", "kind_of_order_is_decided_in_this_method": false}, "notes_on_the_results": {"notes": ["By Löwdin's projections, Ta1's d orbitals hold 3.94 electrons, and dxy + dx²−y² − (dxz + dyz)/2 − dz² is −0.12, with z along the axis of Vzz; Ta2's d orbitals hold 4.01 electrons, and dxy + dx²−y² − (dxz + dyz)/2 − dz² is −0.05, with z along the axis of Vzz; Ta3's d orbitals hold 4.03 electrons, and dxy + dx²−y² − (dxz + dyz)/2 − dz² is +0.02, with z along the axis of Vzz. These counts move charge from anions to cations, so they compare only between sites with like neighbours, and to about 0.03 electron. A positive imbalance makes Vzz more positive, but uneven p orbitals, which aren't counted, often outweigh it.", "At Se1, Se2, Se3 and Se4, a coarser mesh of k-points may change the gradient by up to a quarter, or by 0.04 × 10²¹ V/m² where it is small.", "Where the asymmetry is near 1, Vzz's sign and axis say little.", "The remaining notes are on the crystal's structure and ground state.", "The magnetic order is undecided, since the lowest states are too close to rank with confidence."]}, "run_times": {"this_property": ["r²SCAN+rVV10 single point with electric field gradients, 2 runs (19 atoms, spin-polarised): 2.0 min (240 k-points) and 3.3 min (605 k-points) on 16 vCPUs (AMD EPYC).", "r²SCAN+rVV10 single point (19 atoms, 300 k-points, spin-polarised): 2.7 min on 16 vCPUs (AMD EPYC).", "Together these used 2.1 vCPU-hours."]}}